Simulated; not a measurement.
{"formula": "Mo3Al8", "space_group": "C2/m", "property": "relaxed structure and formation energy", "method": {"name": "r²SCAN", "program": "dft", "known_error": "On alloys and other crystals with few anions or none in our tests, it missed measured formation enthalpies by 0.05 eV per atom and volumes by 1.5% on average."}, "notes": ["A learned potential took the relaxation's first steps, and DFT finished it. No distortion of lower symmetry was looked for, except any that an order of spins or orbitals brings, so the crystal may be unstable against one.", "The hull is built from a list of measured and predicted phases of these elements, in the same method. Most of those were relaxed by a learned potential and then loosely by DFT, which in a few left the potential's cell as it was.", "In our tests the cohesive energies of 22 transition metals missed by 0.4 eV per atom on average, and a compound carries its elements' errors in proportion.", "A label such as Mo1 counts that element's sites, in the structure's order.", "The formation energy is relative to bcc Mo and fcc Al.", "Our list of phases has no other structure of this formula, so none was compared."], "caution": "Some of these results are doubtful; see the notes after them.", "values": {"formation_energy_eV_per_atom": -0.372, "energy_above_hull_meV_per_atom": 0, "cohesive_energy_eV_per_atom": 4.52, "band_gap_eV": 0.0, "states_at_fermi_level_per_eV_per_atom": 0.04, "unenhanced_sommerfeld_coefficient_mJ_per_K2_per_mol_of_atoms": 0.09, "density_g_per_cm3": 5.1, "volume_Å3_per_atom": 14.91, "magnetic_order": "none", "dimensions_of_bonding": 3, "is_polar": false, "nearest_neighbours_Å": {"Mo–Al": 2.54, "Al–Al": 2.65}, "neighbours": {"Mo1": "12 Al at 2.63 to 2.98 Å [cuboctahedron]", "Mo2": "11 Al at 2.54 to 2.97 Å and 1 Mo at 3.34 Å", "Al1": "8 Al at 2.68 to 2.87 Å and 4 Mo (2 at 2.69, 1 at 2.77 and 1 at 2.98 Å) [cuboctahedron]", "Al2": "8 Al at 2.65 to 2.92 Å and 4 Mo (1 at 2.72, 2 at 2.79 and 1 at 2.81 Å) [cuboctahedron]", "Al3": "7 Al at 2.68 to 2.94 Å and 5 Mo (2 at 2.78, 2 at 2.84 and 1 at 2.97 Å) [cuboctahedron]", "Al4": "4 Mo (2 at 2.54 and 2 at 2.63 Å) and 8 Al at 2.77 to 2.94 Å [cuboctahedron]"}, "lowest_mixture_of_other_formulas": [{"formula": "MoAl3", "space_group": "C2/m", "share_of_atoms": 0.955, "formation_energy_eV_per_atom": -0.355, "structure_is_from": "the Materials Project"}, {"formula": "Mo3Al", "space_group": "Pm-3n", "share_of_atoms": 0.045, "formation_energy_eV_per_atom": -0.257, "structure_is_from": "the Materials Project"}], "energy_above_that_mixture_meV_per_atom": -22}, "measured": ["Measured: density 5.049 g/cm³ (monoclinic, phase stable above 1403 K, X-ray)."], "structure": {"cell": {"a": 9.175, "b": 3.632, "c": 10.026, "beta": 100.91}, "sites": [["Mo", "2a", 0, 0, 0], ["Mo", "4i", 0.0947, 0, 0.6595], ["Al", "4i", 0.1865, 0, 0.2777], ["Al", "4i", 0.2724, 0, 0.9098], ["Al", "4i", 0.3681, 0, 0.5417], ["Al", "4i", 0.4603, 0, 0.1795]], "relaxed_in": "r²SCAN", "before_relaxation": {"source": "a calculated one from the Materials Project", "space_group": "C2/m", "cell": {"a": 9.17, "b": 3.63, "c": 10.025, "beta": 100.89}, "sites": [["Mo", "2a", 0, 0, 0], ["Mo", "4i", 0.0946, 0, 0.6595], ["Al", "4i", 0.1865, 0, 0.2779], ["Al", "4i", 0.2722, 0, 0.9097], ["Al", "4i", 0.368, 0, 0.5418], ["Al", "4i", 0.4605, 0, 0.1794]]}}, "notes_on_the_results": {"notes": ["The states at the Fermi level are averaged over about 0.1 eV. Its bands overlap so little that this average may be what gives it most of them, so they and the Sommerfeld coefficient are only rough.", "The relaxed crystal is itself among the listed phases, one from the Materials Project, and the Materials Project or the COD lists a sample in its space group.", "No moments survive from a start with parallel spins.", "It has no gap, as the valence and conduction bands overlap, by at least 0.11 eV.", "Its bands, in r²SCAN, touch or overlap only slightly, and that functional can close a real gap."]}, "run_times": {"relaxation_and_ground_state": ["r²SCAN single point, 2 runs (11 atoms): 9 s (200 k-points, light settings) and 22 s (80 k-points, spin-polarised) on 4 vCPUs.", "r²SCAN single point, 2 runs (11 atoms): 7 s (200 k-points, spin-polarised, light settings) and 16 s (540 k-points) on 16 vCPUs (Intel Xeon).", "r²SCAN relaxation (11 atoms, 240 k-points, 5 steps): 23 s on 16 vCPUs (Intel Xeon).", "r²SCAN single point with band energies, 2 runs (11 atoms, 300 k-points): 15 s (bands at 368 k-points) and 45 s (bands at 1,235 k-points) on 16 vCPUs.", "r²SCAN single point with band energies (11 atoms, 300 k-points, bands at 13 k-points): 19 s on 4 vCPUs (Intel Xeon).", "Together these used 32 vCPU-minutes."]}}